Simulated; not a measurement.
{"formula": "NaBiSnS3", "space_group": "P2_1/m", "property": "orbital make-up of the electronic states", "method": {"name": "r²SCAN+rVV10, with Löwdin's projections of the states", "program": "our DFT code", "known_error": "In our tests on 61 crystals, our DFT code and VASP agreed within 0.05 eV on a centre and 1 point on a share nine times in ten, but another choice of orbitals often changes a share by 10 to 60% of itself, and typically moves a centre by 0.1 eV, or by 0.3 for an early metal's d and 0.7 for a metal's p."}, "notes": ["Our DFT code projects the states on free atoms' orbitals, made orthogonal by Löwdin's method, and our own script averages over energy, so counts and shares are approximate.", "A shell's centre is the mean energy of the middle 80% of its filled states, over all its element's atoms, and its marks are the means around their 10% and 90% points. Its count includes its share of the bonds, so a formally empty shell has one too.", "Energies are from the valence-band top, and states are counted down to −17 eV. A shell may have gaps between its marks, so its centre is a mean and needn't be a level. Weight in a distant band can pull a mark far out, and the centre too.", "The shares of the highest filled and the lowest empty state are means over any states that are degenerate with them. Those within 0.3 eV can differ, since a flatter band nearby can outweigh that state.", "The rest of the states lies in shells that aren't named, such as most elements' outer s, or in no orbital, as between the atoms. Most metals' empty p shells aren't projected on, so their neighbours' counts and shares take in part of that weight.", "These states are calculated without spin–orbit coupling, which would split Bi 6p and Sn 5p.", "The remaining notes are on the crystal's structure and ground state.", "Without spin–orbit coupling, the gap in r²SCAN+rVV10 of a compound of Pb, Bi or Po can be far wider than the real one, as it is in PbTe and Bi₂Te₃.", "With spin–orbit coupling a gap in r²SCAN+rVV10 is usually too narrow, so it needn't be nearer the real one than the gap without."], "values": {"filled_shells": {"Bi 6s": {"electrons_per_atom": 2.0, "centre_eV": -9.89, "lower_mark_eV": -13.7, "upper_mark_eV": -2.0}, "Bi 6p": {"electrons_per_atom": 2.2, "centre_eV": null, "lower_mark_eV": null, "upper_mark_eV": -2.3}, "Sn 5s": {"electrons_per_atom": 1.8, "centre_eV": -5.38, "lower_mark_eV": -9.3, "upper_mark_eV": -0.6}, "Sn 5p": {"electrons_per_atom": 1.8, "centre_eV": null, "lower_mark_eV": null, "upper_mark_eV": -0.9}, "S 3p": {"electrons_per_atom": 4.8, "centre_eV": -2.39, "lower_mark_eV": -4.9, "upper_mark_eV": -0.7}}, "shares_within_0.3_eV_of_the_valence_band_top_percent": {"S 3p": 68, "Sn 5s": 16, "Bi 6s": 6, "Sn 5p": 6, "Bi 6p": 1, "the rest": 2}, "shares_within_0.3_eV_of_the_conduction_band_bottom_percent": {"Bi 6p": 30, "Sn 5p": 30, "S 3p": 11, "Sn 5s": 8, "the rest": 21}, "shares_of_the_highest_filled_state_percent": {"S 3p": 69, "Sn 5s": 16, "Bi 6s": 7, "Sn 5p": 5, "Bi 6p": 1, "the rest": 2}, "shares_of_the_lowest_empty_state_percent": {"Sn 5p": 33, "Bi 6p": 32, "Sn 5s": 6, "S 3p": 5, "the rest": 24}}, "structure": {"cell": {"a": 6.852, "b": 3.938, "c": 11.501, "beta": 104.08}, "sites": [["Na", "2e", 0.0636, 0.25, 0.1662], ["Bi", "2e", 0.5544, 0.25, 0.15], ["Sn", "2e", 0.3168, 0.25, 0.5465], ["S", "2e", 0.2309, 0.25, 0.9476], ["S", "2e", 0.6275, 0.25, 0.7402], ["S", "2e", 0.8591, 0.25, 0.367]], "relaxed_in": "r²SCAN+rVV10", "starting_structure": "a calculated one from the Alexandria database"}, "ground_state": {"method": "r²SCAN+rVV10", "program": "our DFT code", "energy_above_hull_meV_per_atom": 55, "magnetic_order": "none"}, "notes_on_the_results": {"notes": ["Part of Bi 6p lies far down, among the s bands, which pull its lower mark down to −12.5 eV, and can pull its centre too, which comes out at −4.58 eV, so neither is given as a value.", "Part of Sn 5p lies far down, among the s bands, which pull its lower mark down to −12.1 eV, and can pull its centre too, which comes out at −3.75 eV, so neither is given as a value."]}, "run_times": {"this_property": ["Our DFT code, r²SCAN+rVV10 single point with density of states (12 atoms, 84 k-points, 630-point k-mesh for the density of states): 41 s on 16 vCPUs (Intel Xeon)."]}}